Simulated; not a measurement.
{"formula": "BaHf2O5", "space_group": "C2/m", "property": "point defect", "of": {"defect": "Mn on Hf's site", "site": ["Hf", "4i", 0.462, 0, 0.2918]}, "method": {"name": "HSE06 supercell at one k-point, with the atoms held where r²SCAN left them after a search in PBEsol, and corrected for its size", "program": "VASP 6.6.1, with our DFT code for the band gap and the permittivities, and pydefect 0.10.1 for the correction", "known_error": "Twelve levels of V to Ni in five semiconductors, none an oxide or halide, lay 0.2 eV too near the valence band on average and up to 0.75."}, "notes": ["Only the nearest neighbours are listed, so longer bonds may be left out.", "The remaining notes are on the crystal's structure and ground state.", "The gap in r²SCAN is typically 20 to 30% too narrow, by our tests."], "caution": "Some of these results are doubtful; see the notes after them.", "values": {"host_band_gap_eV": 5.11, "stable_charges": [2, 1, 0, -1, -2], "further_charges_may_be_stable": true, "transition_levels": [{"charges": "+2/+1", "above_valence_band_eV": 0.13, "below_conduction_band_eV": 4.98}, {"charges": "+1/0", "above_valence_band_eV": 0.45, "below_conduction_band_eV": 4.66}, {"charges": "0/-1", "above_valence_band_eV": 1.41, "below_conduction_band_eV": 3.7}, {"charges": "-1/-2", "above_valence_band_eV": 2.9, "below_conduction_band_eV": 2.21}]}, "structure": {"cell": {"a": 18.239, "b": 4.098, "c": 9.808, "beta": 102.3}, "sites": [["Ba", "2a", 0, 0, 0], ["Ba", "4i", 0.1484, 0, 0.4995], ["Hf", "4i", 0.2919, 0, 0.1292], ["Hf", "4i", 0.3421, 0, 0.8177], ["Hf", "4i", 0.462, 0, 0.2918], ["O", "2d", 0, 0.5, 0.5], ["O", "4i", 0.0379, 0, 0.7226], ["O", "4i", 0.1765, 0, 0.1612], ["O", "4i", 0.2371, 0, 0.8993], ["O", "4i", 0.297, 0, 0.6213], ["O", "4i", 0.3501, 0, 0.3193], ["O", "4i", 0.3872, 0, 0.0605], ["O", "4i", 0.4489, 0, 0.8077]], "relaxed_in": "r²SCAN", "starting_structure": "a guess, made by putting other elements into another crystal's structure, and relaxing or resizing it with learned potentials"}, "ground_state": {"method": "r²SCAN", "program": "our DFT code", "energy_above_hull_meV_per_atom": 93, "magnetic_order": "none"}, "notes_on_the_results": {"notes": ["Charges from +3 to −3 were calculated, in a supercell of 72 atoms whose images lie 9.8 Å apart. There, at one mean-value k-point, away from Γ, VASP relaxed 43 defect structures with PBEsol, and then, with r²SCAN, the best at each charge that the defect held. A relaxation stops, often at its first step in the second functional, once it is predicted to gain under 4 meV more in the first or 8 meV in the second, and that gain is counted. One that runs out of steps may have up to 50 meV left. The size correction (after Kumagai and Oba) uses a static permittivity of 19 to 35 by axis. Of two sites it is on the one that is lowest at a charge of +3, by 0.88 eV in PBEsol. Its other charges were started only there, and on another site its levels may differ.", "VASP then ran HSE06 on eight of the defect's structures and on the perfect cell, with the atoms held. Those are the states that were stable in r²SCAN or might become so, with any other spin that lay lowest in PBEsol but that neither of the two could hold, and the hybrid hasn't tested any other charge. The valence-band top is the perfect cell's highest level, moved by r²SCAN's step from its k-point to the true top, and the gap of 5.1 eV is HSE06's by our DFT code. These values leave out spin–orbit coupling, which hardly changes the ground state's gap.", "As the Fermi level rises through the gap, the defect's charge goes from +2 to +1, then 0, then −1, then −2. (+2/+1) lies 0.13 eV above the valence-band top and 4.98 eV below the conduction-band bottom. (+1/0) lies 0.45 eV above the valence-band top and 4.66 eV below the conduction-band bottom. (0/−1) lies 1.41 eV above the valence-band top and 3.70 eV below the conduction-band bottom. (−1/−2) lies 2.90 eV above the valence-band top and 2.21 eV below the conduction-band bottom.", "Counting from the valence-band top, the study from r²SCAN's energies, in the same gap, has (+2/+1) at 0.47 eV; (+1/0) at 0.91 eV; (0/−1) at 2.00 eV; (−1/−2) at 3.27 eV.", "At a charge of +2, with one unpaired electron and 68% of the atoms' spin on one Mn, it has 5 O at 1.69 to 1.96 Å, where Hf had 6 O at 2.01 to 2.39 Å (of which 1 O is now 2.75 Å away). At a charge of +1, with two unpaired electrons and 84% of the atoms' spin on one Mn, it has 5 O at 1.72 to 1.97 Å, where Hf had 6 O at 2.01 to 2.39 Å (of which 1 O is now 2.80 Å away). At a charge of 0, with three unpaired electrons and 95% of the atoms' spin on one Mn, it has 5 O at 1.83 to 1.95 Å, where Hf had 6 O at 2.01 to 2.39 Å (of which 1 O is now 2.64 Å away). At a charge of −1, with four unpaired electrons and 96% of the atoms' spin on one Mn, it has 5 O at 1.96 to 2.05 Å, where Hf had 6 O at 2.01 to 2.39 Å (of which 1 O is now 2.70 Å away). At a charge of −2, with five unpaired electrons and 95% of the atoms' spin on one Mn, it has 5 O at 2.06 to 2.23 Å, where Hf had 6 O at 2.01 to 2.39 Å (of which 1 O is now 2.77 Å away).", "At a charge of +3 the run of a structure that isn't among the stable ones in r²SCAN didn't finish soundly, and is left out.", "At a charge of +2, HSE06 leaves a force of 3.1 eV/Å, net of any in the perfect cell, on an atom, so that state might gain up to some tenths of an eV by relaxing.", "It didn't settle on every site, so a lower one may have been missed. Where Mn has a partly filled d or f shell, its levels are less sure, since its structures and spins come from semilocal functionals, and a hybrid too can misplace such a shell. At a charge of +3 a state with two unpaired electrons lay lowest in PBEsol, but had some of its charge in a band. So the one that was kept, with no unpaired electrons, may be an excited state, and that charge more stable than it seems. That near the valence-band top, and at so high a charge, (+2/+1) may not lie in the gap at all, given the error of the correction for the cell's size.", "These further numbers aren't settled. A state at a charge of −3 isn't counted, since a carrier is held only weakly or loosely, and a distortion that wasn't calculated might trap it. If it is counted, then by HSE06's own states, at +3, +2, +1, 0, −1, −2 and −3, the uncounted state at a charge of −3 misses being stable by 0.07 eV. The energy of so spread an electron depends on the cell. At its one k-point, the perfect crystal's lowest empty level lies 0.15 eV above the conduction-band bottom, and the electron gains up to 0.12 eV by exchange with itself.", "In r²SCAN another spin lay about as low at a charge of +1. The hybrid may not have been run with that spin, so such a charge may be more stable than it seems here.", "In the study in r²SCAN, the last hole at a charge of +2 and +1 is bound hardly more deeply, if at all, than one that traps itself in the perfect crystal, which gains 0.78 eV with its self-interaction avoided. So it may belong or pass to the host, and those charges may not be stable. HSE06 often makes so wide a gap too narrow, by a few tenths of an eV or, in the widest, by over 2 eV, so levels may lie further from one edge or both than is given, and one just inside the true gap may be missed."]}, "run_times": {"this_property": ["Our DFT code, r²SCAN single point (24 atoms, 24 k-points): 13 s on 4 vCPUs (AMD EPYC).", "Our DFT code, HSE06 single point with band energies (24 atoms, 25 k-points, bands at 2 k-points): 3.7 min on 16 vCPUs (Intel Xeon).", "Our DFT code, r²SCAN single point with band energies (24 atoms, 60 k-points, bands at 4 k-points): 11 s on 16 vCPUs (AMD EPYC).", "Our DFT code, r²SCAN DFPT Γ-point phonons, permittivity and Born charges with their ground state (24 atoms, 24 k-points, further k-points of its own for the field's response): 95 s on 16 vCPUs (AMD EPYC).", "pydefect, finite-size charge corrections, 52 runs: 2 to 4 s each on 4 vCPUs, summing to 2.1 min.", "Its runs, timed or not, include those on the perfect crystal, and the semilocal search for the defect's structures."]}}